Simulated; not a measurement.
{"formula": "NaClO3", "space_group": "P2_13", "property": "electronic permittivity and Born charges", "method": {"name": "HSE06 perturbation theory, with the ions held, on the structure from r²SCAN", "program": "dft", "known_error": "In our tests of HSE06 on 19 crystals without moments, the electronic permittivity was typically 2% from the measured one, and at worst 35% too low."}, "notes": ["The indices and the reflectance, at normal incidence, hold well below the gap and above the vibrations, and the polarisability is by Clausius and Mossotti's relation.", "Tensors have x along a and y in the plane of a and b, and a Born tensor is that of the atom at its site's listed position, with a row for each direction of the field.", "The structure's stability wasn't tested in HSE06.", "The remaining notes are on the crystal's structure and ground state.", "The gap in r²SCAN is typically 20 to 30% too narrow, by our tests."], "structure": {"cell": {"a": 6.538}, "sites": [["Na", "4a", 0.0693, 0.0693, 0.0693], ["Cl", "4a", 0.4152, 0.4152, 0.4152], ["O", "12b", 0.0008, 0.1994, 0.4064]], "relaxed_in": "r²SCAN", "starting_structure": "a measured one from the Crystallography Open Database"}, "values": {"electronic_permittivity": 2.27, "refractive_index": 1.51, "principal_refractive_indices": [1.506, 1.506, 1.506], "birefringence": 0.0, "reflectance_below_the_gap": 0.041, "electronic_polarisability_Å3_per_formula_unit": 4.96, "electronic_permittivity_tensor": [[2.27, 0, 0], [0, 2.27, 0], [0, 0, 2.27]], "born_charges_e": [{"site": "Na", "mean": 1.16, "tensor": [[1.16, -0.08, 0.11], [0.11, 1.16, -0.08], [-0.08, 0.11, 1.16]]}, {"site": "Cl", "mean": 2.27, "tensor": [[2.27, -0.5, -0.4], [-0.4, 2.27, -0.5], [-0.5, -0.4, 2.27]]}, {"site": "O", "mean": -1.14, "tensor": [[-0.89, -0.17, 0.26], [-0.43, -1.11, 0.74], [0.4, 0.3, -1.42]]}]}, "measured": ["The measured refractive index is 1.515, for white light, by immersion in oils, on a powder (Swanson et al., NBS Circular 539, 1954).", "An index that is measured with visible or near-infrared light lies above its long-wavelength limit, and the more so the nearer the light is to the gap.", "Measured: electronic permittivity 2.26 (square of refractive index, labelled sodium D line).", "Measured: refractive index 1.5151 (G0_3, at 589 nm)."], "ground_state": {"method": "r²SCAN", "program": "dft", "energy_above_hull_meV_per_atom": 121, "magnetic_order": "none"}, "run_times": {"this_property": ["HSE06 single point (20 atoms, 3×3×3 k-mesh): 12 s on 16 vCPUs (AMD EPYC).", "HSE06 DFPT permittivity and Born charges with their ground state (20 atoms, 3×3×3 k-mesh, further k-points of its own for the field's response): 47 s on 32 vCPUs (Intel Xeon).", "Together these used 28 vCPU-minutes."]}}